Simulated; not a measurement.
{"formula": "LaPdPt2Ga2", "space_group": "Cmmm", "property": "Bader charges", "method": {"name": "r²SCAN, with Bader's analysis of the density", "program": "our DFT code", "known_error": "In our tests on over 100 crystals, our DFT code's and VASP's mean charges of an element differed by 0.01 e in the median, and by about 0.3 e at most, in perchlorates, where our DFT code's match a calculation with all the electrons."}, "notes": ["A Bader charge is not an oxidation state: in a salt it's usually smaller, and in an alloy it also counts how the atoms share the space.", "Our own script averages the atoms' charges, and gives any maximum of the density on a bond between two like atoms of a non-metal or metalloid to those atoms.", "Electrons between the atoms, as in an electride, count as an atom's unless the density has a maximum there.", "The values leave out spin–orbit coupling."], "structure": {"cell": {"a": 5.626, "b": 9.774, "c": 3.994}, "sites": [["La", "2a", 0, 0, 0], ["Pd", "2c", 0.5, 0, 0.5], ["Pt", "4f", 0.25, 0.25, 0.5], ["Ga", "4i", 0, 0.3326, 0]], "relaxed_in": "r²SCAN", "starting_structure": "a calculated one from the Open Quantum Materials Database"}, "values": {"mean_charges_e": {"La": 1.67, "Pd": -0.57, "Pt": -1.03, "Ga": 0.48}, "mean_basin_volumes_Å3": {"La": 21.4, "Pd": 18.8, "Pt": 21.9, "Ga": 12.9}}, "ground_state": {"method": "r²SCAN", "program": "our DFT code", "energy_above_hull_meV_per_atom": 40, "magnetic_order": "none"}, "notes_on_the_results": {"notes": ["The remaining notes are on the crystal's structure and ground state.", "The crystal lies 40 meV per atom above another structure of this formula, one from Alexandria in space group P-3m1."]}, "run_times": {"this_property": ["Our DFT code, r²SCAN single point with Bader charges (6 atoms, 800 k-points): 49 s on 4 vCPUs (Intel Xeon)."]}}